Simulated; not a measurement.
{"formula": "Ca3Sn2S7", "space_group": "Pbam", "property": "orbital make-up of the electronic states", "method": {"name": "r²SCAN, with Löwdin's projections of the states", "program": "our DFT code", "known_error": "In our tests on 61 crystals, our DFT code and VASP agreed within 0.05 eV on a centre and 1 point on a share nine times in ten, but another choice of orbitals often changes a share by 10 to 60% of itself, and typically moves a centre by 0.1 eV, or by 0.3 for an early metal's d and 0.7 for a metal's p."}, "notes": ["Our DFT code projects the states on free atoms' orbitals, made orthogonal by Löwdin's method, and our own script averages over energy, so counts and shares are approximate.", "A shell's centre is the mean energy of the middle 80% of its filled states, over all its element's atoms, and its marks are the means around their 10% and 90% points. Its count includes its share of the bonds, so a formally empty shell has one too.", "Energies are from the valence-band top, and states are counted down to −17 eV. A shell may have gaps between its marks, so its centre is a mean and needn't be a level. Weight in a distant band can pull a mark far out, and the centre too.", "The shares of the highest filled and the lowest empty state are means over any states that are degenerate with them. Those within 0.3 eV can differ, since a flatter band nearby can outweigh that state.", "The rest of the states lies in shells that aren't named, such as most elements' outer s, or in no orbital, as between the atoms. Most metals' empty p shells aren't projected on, so their neighbours' counts and shares take in part of that weight.", "The empty d shell of Ca is projected on for the shares, and not for the counts.", "The d shell of Ca is wide enough to take in part of the neighbours' states, so its weight in the filled states can be too high.", "These states are calculated without spin–orbit coupling, which would split Sn 5p."], "caution": "The crystal's structure or ground state is in some doubt; see the notes after the results.", "structure": {"cell": {"a": 11.305, "b": 12.496, "c": 3.857}, "sites": [["Ca", "2a", 0, 0, 0], ["Ca", "4g", 0.1132, 0.3469, 0], ["Sn", "4h", 0.2146, 0.6052, 0.5], ["S", "2d", 0, 0.5, 0.5], ["S", "4g", 0.1435, 0.7082, 0], ["S", "4h", 0.0815, 0.1767, 0.5], ["S", "4h", 0.2054, 0.9285, 0.5]], "relaxed_in": "r²SCAN", "starting_structure": "a calculated one from the Alexandria database"}, "values": {"filled_shells": {"Sn 5s": {"electrons_per_atom": 1.2, "centre_eV": -8.16, "lower_mark_eV": -13.4, "upper_mark_eV": -5.3}, "Sn 5p": {"electrons_per_atom": 2.0, "centre_eV": null, "lower_mark_eV": null, "upper_mark_eV": -2.0}, "S 3p": {"electrons_per_atom": 4.9, "centre_eV": -1.89, "lower_mark_eV": -4.3, "upper_mark_eV": -0.4}}, "shares_within_0.3_eV_of_the_valence_band_top_percent": {"S 3p": 92, "Ca 3d": 5, "Sn 5p": 1, "the rest": 2}, "shares_within_0.3_eV_of_the_conduction_band_bottom_percent": {"S 3p": 40, "Sn 5s": 37, "Sn 5p": 7, "Ca 3d": 4, "the rest": 13}, "shares_of_the_highest_filled_state_percent": {"S 3p": 95, "Ca 3d": 3, "Sn 5p": 1, "the rest": 2}, "shares_of_the_lowest_empty_state_percent": {"Sn 5s": 39, "S 3p": 37, "Sn 5p": 6, "Ca 3d": 4, "the rest": 14}}, "ground_state": {"method": "r²SCAN", "program": "our DFT code", "energy_above_hull_meV_per_atom": 78, "magnetic_order": "none"}, "notes_on_the_results": {"notes": ["Part of Sn 5p lies far down, among the s bands, which pull its lower mark down to −12.4 eV, and can pull its centre too, which comes out at −5.86 eV, so neither is given as a value.", "The remaining notes are on the crystal's structure and ground state.", "Another structure of this formula, one from the Materials Project in space group Ima2, lies 42 meV per atom below the crystal.", "At its size, the gap in r²SCAN is typically 20 to 40% too narrow, by our tests, and can be under half the real one."]}, "run_times": {"this_property": ["Our DFT code, r²SCAN single point with density of states, 2 runs (24 atoms, 72 k-points, 350-point k-mesh for the density of states): 37 to 43 s each on 16 vCPUs (AMD EPYC).", "Of these, the runs added for the analysis of the shells (methods run: r²SCAN) used 11 vCPU-minutes.", "Of these, the runs added for the analysis of the band edges (methods run: r²SCAN) used 9.9 vCPU-minutes.", "A calculation may also rest on runs that weren't added for it."]}}